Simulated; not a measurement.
{"material": "amorphous SiO₂/largely crystalline HfO₂ with an oxide layer of 50% Ca and 50% Sm", "family": "dipole layers between amorphous silica and largely crystalline hafnia", "design": {"dopant": "Sm", "codopant": "Ca", "share": 50}, "added_cations_1e14_per_cm2": {"Ca": 3.63, "Sm": 3.63}, "method": "Learned potentials made this structure. NEP89 quenched the two films, and PET-MAD relaxed them, and then, with every mass set to 25 u, melted the middle of the stack at 5000 K, held it at 3200 K for 4.5 ps, cooled it to 1400 K in 9 ps and then to 100 K, and relaxed it. r²SCAN in our DFT code at 500 eV (PAW, Γ point, dipole correction) then relaxed it for up to 12 steps, towards 0.12 eV/Å. Atoms tagged 0 stayed where the potentials put them, and those tagged 2 moved as one body. The undoped stacks' and crystalline oxides' values were calculated beforehand in our DFT code, with the same PAW files. A threshold shift is the vacuum step of a blank, which is the same stack with a layer of HfO₂, less this stack's. The learned potential is poor for open 4f shells, so it melted Y in place of Sm, and only the DFT relaxation tells the two apart. There Sm is trivalent, with its 4f electrons held in the core, so their levels are left out of the gap.", "check_against_measurements": "This method missed its check: for six elements, differences between mean shifts were 0.32 V off, where 0.25 was allowed and predicting no change gives 0.44. That supports a large change's direction, and not its size. The other quantities are unchecked. No measured shift was compared for Ca. No measured shift was compared for Sm.", "limits": "There is no silicon channel, gate metal or fixed charge, and the layer was put at the interface by hand. The potentials have no explicit long-range electrostatics. PET-MAD's energies favour large dipoles more than r²SCAN's do, so it probably exaggerates differences between layers. The slab's free faces can set its gap. The melt's height is fixed by an assumed volume for each oxide, which the added thickness mostly repeats.", "note": "This is one small glass. Its step scatters from glass to glass by 0.6 to 1.2 V, depending on the layer, so only the mean of many is a prediction. A state's shares are as our DFT code divides it among the atoms, and another division would give other shares.", "caution": "Some of these results are doubtful; see the notes after them.", "zero_of_the_shifts": "The blank only adds HfO₂ to HfO₂, which should shift nothing, yet its vacuum step lies 0.26 ± 0.05 V from that of the stack with no layer, for an unknown cause. So the zero of these shifts is unsure by about that much, and those from the blank were mostly more negative than the measured ones.", "threshold_shift_of_all_cells_V": {"mean": -0.645, "standard_error": 0.078, "cells": 128, "mean_from_the_stack_with_no_layer": -0.38}, "r2SCAN": {"vacuum_step_hafnia_less_silica_eV": -1.013, "slab_gap_eV": 4.455, "highest_filled_state_shares": {"O": 0.95, "Si": 0.0, "Hf": 0.05, "Sm": 0.0, "Ca": 0.0}, "lowest_empty_state_shares": {"O": 0.42, "Si": 0.0, "Hf": 0.55, "Sm": 0.02, "Ca": 0.01}, "threshold_shift_V": -0.531, "largest_force_left_eV_per_angstrom": 0.073, "dopants": {"Ca": {"effective_coordination_number": 5.34, "oxygen_bond_angstrom": 2.423, "share_of_its_oxygens_on_Si": 0.3, "share_of_its_oxygens_on_Hf": 0.9}, "Sm": {"effective_coordination_number": 5.37, "oxygen_bond_angstrom": 2.321, "share_of_its_oxygens_on_Si": 0.58, "share_of_its_oxygens_on_Hf": 0.68}}, "Si_O_Si_bridges": 41, "oxygens_on_one_Si": 14, "O_O_bonds": 0}, "structure_from_the_learned_potentials": {"cell_angstrom": [10.5, 10.5, 29.0], "elements": "O Si Si Si O O O Si O O O O O O O Si O O Si Si O O Si O O Si O O Si O Si O Si O Si O O O Si O O O O O Si Si O O O Si O O O O Si O O Si O O O O O Si O Si O Si Si Si O O O O O Hf O Hf O O Hf Hf Hf Hf Hf O O O Hf O O O O Hf O Hf O O O O O O O O O O O O O Hf O Hf Hf O Hf Hf O O O O Hf Hf O O O Hf O O Hf O Hf Hf Hf O O O Hf O O O O Hf O O O Sm Ca Ca Ca Sm O O Sm O O O O Sm O Ca O O", "tags": "111010100110101011000100100011101000011111101111011010101000010100111010111121111111212121222221221212221222122122211111211122211122221122122121111111111111111111", "positions_angstrom": [[8.895, 7.901, 10.443], [7.699, 9.013, 10.237], [1.563, 6.472, 14.201], [6.634, 8.382, 7.449], [7.224, 0.074, 13.668], [3.826, 2.789, 8.764], [6.802, 1.498, 11.218], [9.465, 2.589, 8.216], [0.504, 2.255, 7.753], [7.287, 6.707, 13.298], [8.544, 10.383, 10.354], [0.215, 10.23, 7.71], [6.819, 8.742, 11.576], [9.564, 5.928, 6.029], [4.942, 0.678, 12.743], [0.152, 10.073, 6.075], [0.306, 3.934, 12.114], [7.522, 4.423, 11.144], [8.408, 1.641, 5.78], [4.251, 2.934, 7.224], [5.741, 6.997, 7.45], [1.108, 5.232, 15.116], [5.97, 5.375, 7.371], [7.142, 5.053, 6.308], [5.84, 6.425, 11.008], [5.689, 0.572, 6.042], [8.088, 7.968, 6.905], [10.138, 7.206, 8.34], [8.388, 1.411, 10.853], [1.903, 5.969, 12.66], [6.204, 4.92, 10.432], [8.391, 1.663, 7.414], [3.56, 3.346, 10.282], [6.766, 9.087, 8.891], [2.854, 0.858, 6.087], [1.548, 0.157, 5.415], [4.211, 0.313, 5.372], [1.194, 0.724, 9.915], [10.369, 7.438, 9.891], [2.592, 1.203, 13.593], [4.913, 4.022, 10.815], [3.014, 6.991, 14.805], [2.337, 4.42, 10.442], [4.683, 4.481, 6.925], [1.356, 9.925, 10.936], [3.5, 0.087, 16.252], [9.028, 1.824, 12.293], [9.141, 2.345, 9.776], [3.076, 2.492, 6.162], [3.429, 0.85, 12.291], [1.03, 8.532, 10.175], [6.43, 4.784, 8.807], [0.256, 6.066, 10.623], [9.149, 4.119, 7.82], [6.2, 7.38, 12.275], [2.651, 0.53, 7.698], [4.923, 7.869, 13.173], [9.586, 7.378, 6.806], [9.504, 0.503, 5.381], [8.792, 3.213, 5.381], [6.974, 1.133, 5.191], [3.193, 2.114, 11.266], [6.045, 9.573, 6.536], [4.246, 7.981, 14.648], [5.433, 1.809, 7.078], [8.686, 4.574, 6.326], [0.333, 10.223, 12.103], [6.418, 1.236, 12.79], [1.243, 5.081, 11.47], [1.196, 0.878, 8.331], [6.824, 2.548, 13.692], [10.424, 8.464, 5.909], [10.109, 0.28, 18.024], [5.979, 5.398, 16.545], [1.142, 2.616, 20.022], [7.355, 6.525, 15.44], [10.194, 1.252, 21.994], [4.918, 1.241, 18.553], [5.046, 7.758, 20.084], [10.274, 8.183, 18.121], [8.66, 1.354, 14.516], [10.015, 3.789, 19.693], [10.338, 9.369, 19.672], [6.725, 9.114, 19.696], [6.694, 5.031, 23.382], [0.27, 5.442, 18.902], [4.946, 8.983, 23.747], [5.124, 2.449, 20.196], [4.946, 7.615, 22.276], [5.018, 5.118, 19.203], [3.19, 3.78, 21.796], [6.694, 6.498, 21.988], [10.198, 3.78, 21.8], [10.194, 5.029, 23.385], [3.192, 1.251, 21.991], [8.344, 1.244, 18.361], [4.942, 3.733, 23.747], [1.447, 8.979, 23.748], [7.868, 1.284, 16.281], [10.193, 6.499, 21.992], [8.451, 10.322, 19.844], [1.446, 3.732, 23.759], [1.444, 0.922, 23.809], [8.444, 0.926, 23.808], [5.453, 7.736, 15.749], [8.441, 6.177, 23.806], [6.701, 3.778, 21.799], [4.945, 0.924, 23.801], [8.21, 4.984, 19.448], [4.945, 2.364, 22.276], [6.702, 9.028, 21.793], [1.373, 1.466, 18.288], [1.444, 7.614, 22.274], [1.443, 6.176, 23.806], [8.445, 7.616, 22.274], [9.068, 6.662, 18.62], [8.392, 2.496, 20.061], [8.098, 8.446, 15.38], [3.203, 2.159, 18.162], [1.549, 7.84, 20.206], [10.194, 10.276, 23.38], [3.284, 8.894, 19.544], [1.934, 0.457, 16.423], [0.493, 7.679, 14.268], [3.196, 6.5, 21.992], [6.697, 10.279, 23.378], [10.196, 9.028, 21.792], [6.688, 10.452, 18.068], [6.482, 3.872, 19.701], [8.533, 7.847, 20.195], [1.444, 2.367, 22.283], [8.446, 2.368, 22.281], [3.194, 10.276, 23.378], [8.45, 3.734, 23.758], [1.689, 10.344, 19.466], [3.341, 7.237, 18.236], [3.193, 5.028, 23.383], [6.698, 1.25, 21.989], [8.074, 4.671, 14.906], [4.946, 6.176, 23.809], [8.448, 8.982, 23.75], [5.216, 6.648, 17.958], [3.194, 9.028, 21.791], [6.558, 2.627, 18.092], [10.039, 0.064, 14.525], [6.53, 9.805, 15.914], [6.172, 3.215, 15.874], [2.621, 5.568, 19.723], [0.264, 9.177, 16.106], [0.714, 1.827, 12.954], [6.947, 7.682, 18.156], [4.929, 10.257, 19.936], [10.007, 4.378, 16.107], [4.797, 1.124, 16.198], [10.076, 2.83, 17.849], [2.9, 10.029, 11.473], [3.89, 9.875, 17.704], [8.618, 4.137, 12.854], [8.887, 6.166, 16.73], [9.287, 8.794, 13.25], [9.957, 2.865, 14.503], [3.825, 9.516, 15.032]]}, "structure_after_r2SCAN": {"cell_angstrom": [10.5, 10.5, 29.0], "elements": "O Si Si Si O O O Si O O O O O O O Si O O Si Si O O Si O O Si O O Si O Si O Si O Si O O O Si O O O O O Si Si O O O Si O O O O Si O O Si O O O O O Si O Si O Si Si Si O O O O O Hf O Hf O O Hf Hf Hf Hf Hf O O O Hf O O O O Hf O Hf O O O O O O O O O O O O O Hf O Hf Hf O Hf Hf O O O O Hf Hf O O O Hf O O Hf O Hf Hf Hf O O O Hf O O O O Hf O O O Sm Ca Ca Ca Sm O O Sm O O O O Sm O Ca O O", "tags": "111010100110101011000100100011101000011111101111011010101000010100111010111121111111212121222221221212221222122122211111211122211122221122122121111111111111111111", "positions_angstrom": [[8.922, 7.91, 10.44], [7.725, 9.024, 10.222], [1.594, 6.543, 14.124], [6.634, 8.382, 7.449], [7.324, 0.096, 13.61], [3.826, 2.789, 8.764], [6.87, 1.553, 11.186], [9.465, 2.589, 8.216], [0.504, 2.255, 7.753], [7.332, 6.687, 13.249], [8.574, 10.39, 10.359], [0.215, 10.23, 7.71], [6.847, 8.733, 11.556], [9.564, 5.928, 6.029], [5.051, 0.594, 12.6], [0.152, 10.073, 6.075], [0.466, 3.97, 12.129], [7.578, 4.407, 11.076], [8.408, 1.641, 5.78], [4.251, 2.934, 7.224], [5.741, 6.997, 7.45], [1.262, 5.261, 15.03], [5.97, 5.375, 7.371], [7.142, 5.053, 6.308], [5.86, 6.401, 10.99], [5.689, 0.572, 6.042], [8.088, 7.968, 6.905], [10.138, 7.206, 8.34], [8.451, 1.429, 10.857], [2.007, 6.069, 12.592], [6.233, 4.895, 10.426], [8.391, 1.663, 7.414], [3.602, 3.334, 10.288], [6.766, 9.087, 8.891], [2.854, 0.858, 6.087], [1.548, 0.157, 5.415], [4.211, 0.313, 5.372], [1.206, 0.714, 9.914], [10.392, 7.438, 9.885], [2.775, 1.092, 13.612], [4.968, 3.969, 10.834], [2.962, 7.212, 14.764], [2.428, 4.463, 10.418], [4.683, 4.481, 6.925], [1.396, 9.903, 10.912], [3.579, 0.166, 16.226], [9.096, 1.849, 12.286], [9.199, 2.35, 9.776], [3.076, 2.492, 6.162], [3.523, 0.795, 12.243], [1.07, 8.519, 10.134], [6.43, 4.784, 8.807], [0.279, 6.066, 10.624], [9.149, 4.119, 7.82], [6.236, 7.366, 12.239], [2.651, 0.53, 7.698], [4.956, 7.851, 13.13], [9.586, 7.378, 6.806], [9.504, 0.503, 5.381], [8.792, 3.213, 5.381], [6.974, 1.133, 5.191], [3.204, 2.115, 11.289], [6.045, 9.573, 6.536], [4.309, 8.035, 14.609], [5.433, 1.809, 7.078], [8.686, 4.574, 6.326], [0.394, 10.173, 12.102], [6.484, 1.246, 12.748], [1.343, 5.129, 11.444], [1.196, 0.878, 8.331], [6.832, 2.544, 13.685], [10.424, 8.464, 5.909], [10.185, 0.269, 18.008], [6.09, 5.417, 16.611], [1.214, 2.642, 20.019], [7.4, 6.539, 15.42], [10.279, 1.287, 21.978], [4.985, 1.304, 18.55], [5.137, 7.797, 20.06], [10.368, 8.187, 18.109], [8.7, 1.428, 14.503], [10.083, 3.815, 19.687], [10.407, 9.381, 19.653], [6.796, 9.177, 19.688], [6.779, 5.066, 23.367], [0.315, 5.432, 18.786], [5.031, 9.018, 23.732], [5.206, 2.494, 20.186], [5.031, 7.65, 22.261], [5.096, 5.16, 19.229], [3.275, 3.815, 21.781], [6.779, 6.533, 21.972], [10.283, 3.815, 21.784], [10.279, 5.064, 23.37], [3.277, 1.286, 21.976], [8.431, 1.283, 18.351], [5.026, 3.768, 23.732], [1.532, 9.014, 23.733], [7.944, 1.332, 16.281], [10.278, 6.534, 21.977], [8.536, 10.364, 19.835], [1.531, 3.768, 23.744], [1.528, 0.957, 23.794], [8.529, 0.961, 23.792], [5.489, 7.668, 15.691], [8.526, 6.212, 23.791], [6.786, 3.813, 21.784], [5.03, 0.959, 23.786], [8.288, 5.025, 19.435], [5.03, 2.4, 22.26], [6.787, 9.063, 21.778], [1.441, 1.475, 18.295], [1.529, 7.649, 22.258], [1.528, 6.211, 23.791], [8.53, 7.651, 22.259], [9.122, 6.698, 18.592], [8.467, 2.538, 20.055], [8.157, 8.46, 15.321], [3.252, 2.199, 18.175], [1.639, 7.847, 20.189], [10.279, 10.311, 23.364], [3.363, 8.937, 19.526], [2.004, 0.484, 16.398], [0.409, 7.635, 14.173], [3.281, 6.535, 21.976], [6.782, 10.314, 23.363], [10.281, 9.064, 21.777], [6.75, 10.533, 18.097], [6.566, 3.909, 19.69], [8.618, 7.884, 20.169], [1.528, 2.402, 22.268], [8.531, 2.404, 22.265], [3.278, 10.311, 23.363], [8.534, 3.769, 23.742], [1.766, 10.357, 19.459], [3.426, 7.274, 18.225], [3.278, 5.063, 23.368], [6.783, 1.285, 21.973], [8.113, 4.692, 14.937], [5.031, 6.211, 23.794], [8.533, 9.018, 23.734], [5.301, 6.685, 17.989], [3.278, 9.063, 21.776], [6.634, 2.679, 18.084], [10.076, 0.125, 14.506], [6.535, 9.83, 15.924], [6.217, 3.259, 15.866], [2.698, 5.611, 19.7], [0.242, 9.176, 16.066], [0.844, 1.818, 13.006], [7.012, 7.776, 18.117], [4.986, 10.299, 19.926], [10.142, 4.446, 16.166], [4.836, 1.249, 16.212], [10.145, 2.802, 17.88], [2.95, 10.006, 11.41], [3.985, 9.92, 17.664], [8.755, 4.295, 12.819], [8.943, 6.271, 16.695], [9.259, 8.882, 13.204], [10.014, 2.914, 14.513], [4.066, 9.605, 15.029]]}, "notes_on_the_results": {"known_limit": "Where our DFT code holds a lanthanide's 4f shell in the core, it uses pslibrary's PAW files with an added f projector. That projector was set by agreement with VASP, so a repeat in VASP isn't wholly independent. "}, "run_times": ["melt and quench of 2 cells with the learned potential PET-MAD, 64 runs (162 atoms): 2,143 to 5,808 s each on 4 vCPUs (AMD EPYC, Intel Xeon).", "r²SCAN relaxation in our DFT code, 128 runs (162 atoms): 126 to 911 s each on 16 vCPUs (AMD EPYC, Intel Xeon).", "HSE06 single point in our DFT code, 4 runs (162 atoms): 661 to 1,191 s each on 16 vCPUs (AMD EPYC, Intel Xeon)."]}